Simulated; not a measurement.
{"formula": "HgGa2Se3S", "space_group": "P1", "property": "band gap under pressure", "method": {"name": "r²SCAN+rVV10, from cells of slightly less and more volume with the shape and atoms relaxed, at 0 K", "program": "dft", "known_error": "In our tests of r²SCAN on nine mostly stiff crystals without moments, the gap's dE/d ln V was on average 1.0 eV from the measured one and its dE/dP 7 meV per GPa, though a soft crystal's error per GPa can be many times that."}, "notes": ["The slopes leave out spin–orbit coupling, which can change them.", "The remaining notes are on the crystal's structure and ground state.", "The gap in r²SCAN+rVV10 is typically 20 to 30% too narrow, by our tests."], "structure": {"cell": {"a": 5.682, "b": 5.729, "c": 6.647, "alpha": 115.34, "beta": 114.49, "gamma": 90.75}, "sites": [["Hg", "1a", 0, 0, 0], ["Ga", "1a", 0.2508, 0.741, 0.4942], ["Ga", "1a", 0.4926, 0.4952, 0.0028], ["Se", "1a", 0.1141, 0.576, 0.7174], ["Se", "1a", 0.5998, 0.1371, 0.7192], ["Se", "1a", 0.8617, 0.8769, 0.2837], ["S", "1a", 0.3974, 0.4049, 0.2683]], "relaxed_in": "r²SCAN+rVV10", "starting_structure": "a calculated one from the Open Quantum Materials Database"}, "values": {"gap_slope_with_pressure_meV_per_GPa": 45.0, "gap_slope_with_log_volume_eV": -1.9, "least_direct_gap_slope_with_log_volume_eV": -1.9, "hydrostatic_bulk_modulus_GPa": 42.2}, "ground_state": {"method": "r²SCAN+rVV10", "program": "dft", "energy_above_hull_meV_per_atom": 3, "band_gap_eV": 1.53, "band_gap_with_spin_orbit_eV": 1.45, "magnetic_order": "none"}, "notes_on_the_results": {"notes": ["With 2% less and more volume (steps of 0.02 in ln V), and the shape and atoms relaxed, the pressure changes by +0.88 and −0.80 GPa, which is a bulk modulus of 42.2 GPa. Each 1% of volume changes a by 0.37%, b by 0.37% and c by 0.29%, and the angles too.", "The r²SCAN+rVV10 gap changes by +37 meV when squeezed and by −39 meV when stretched, so dE/d ln V is −1.90 eV and dE/dP is 45.0 meV per GPa.", "The gap stays direct, so the least direct gap has nearly the same slope."]}, "run_times": {"this_property": ["r²SCAN+rVV10 relaxation in a fixed cell, 9 runs (7 atoms, 280 k-points): from 15 s (1 step) to 75 s (5 steps) on 16 vCPUs (Intel Xeon), summing to 7.6 min.", "r²SCAN+rVV10 single point with band energies, 3 runs (7 atoms, 4×4×4 k-mesh, bands at 106 k-points): 12 to 17 s each on 16 vCPUs (Intel Xeon), summing to 43 s.", "Together these used 2.2 vCPU-hours."]}}